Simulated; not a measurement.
{"title": "On fluorinated monoclinic ZrO₂(-111), with 18.0 F per nm², Al(C₂H₅)₃ hands one C₂H₅ to one Zr atom, and leaves with one of the surface's halogen atoms", "sort": "barrier of a ligand exchange", "process": "A model of a step in thermal atomic layer etching. Materials and reagents are varied systematically, so this pair needn't be a known or workable etch.", "equation": "F* + Al(C₂H₅)₃ → C₂H₅* + AlF(C₂H₅)₂", "notation": "A star marks what is bound to the surface. Each gas is the one written molecule, though some would condense or form dimers, as those of Al and Ga do strongly.", "surface": "fluorinated monoclinic ZrO₂(-111), with 18.0 F per nm². The reacting atom is one of the top Zr atoms, chosen for its bonds to F. It starts with 5 F and 3 O as neighbours, of which 1 F is terminal. Only paths that hand the ligand to that atom were searched.", "series": [{"series": "On fluorides and fluorinated surfaces, Al(C₂H₅)₃ hands one C₂H₅ to a metal atom, and leaves with one of the surface's halogen atoms", "what_changes": "the surface", "here": "fluorinated monoclinic ZrO₂(-111), with 18.0 F per nm²"}, {"series": "On fluorinated monoclinic ZrO₂(-111), with 18.0 F per nm², AlL₃ hands one L to one Zr atom, and leaves with one of the surface's halogen atoms", "what_changes": "the ligand L", "here": "C₂H₅"}], "method": {"slab": "The slab was cut from the bulk crystal, with 3 trilayers, of which the lowest is held. Some of the top layer's O were each exchanged for two F, at places that were sought with the learned potential PET-MAD and ranked in r²SCAN+rVV10. That layer is an oxyfluoride, with about a quarter of the F below the surface. Its back has the same ending, which is held too. For this record DFT relaxed all but the 48 held atoms of the slab's 132 (Zr₃₆O₄₈F₄₈), in a periodic cell of 11.97 by 12.18 Å at 114° (1.33 nm²) that is 27.5 Å high.", "dft": "Plane-wave PAW DFT, with a cutoff of 570 eV (around which the plane waves fade out), the Γ point alone, Gaussian smearing of 0.02 eV and a dipole correction. Each gas is one molecule in a box, at the same cutoff. Structures were converged on r²SCAN+rVV10's own forces, to 0.03 eV/Å unless a doubt says otherwise, by our optimiser, in which a learned potential only chooses the next point. Each energy is then a single point with a search for lower electronic states, magnetic ones included. The values in HSE06-D3(BJ), rev-vdW-DF2 and RPBE are such single points on r²SCAN+rVV10's structures, and not those methods' own minima or saddles. RPBE has no dispersion term, so can put a state that dispersion binds, as it does a large adsorbed molecule, far too high.", "search": "Paths were searched with the potential PET-MAD (PET-MAD-S 1.6, learned from r²SCAN without spin), with D3(BJ) added. From 45 choices of reacting atoms it relaxed 224 poses with the bonds half made, tried to climb from 44 of them to saddles, and drove the bonds from 52 other starts, and found 15 paths, repeats included. The choices were of these sorts: Al goes to a terminal F of the same Zr atom; Al goes to a terminal F that isn't bonded to that Zr atom; Al goes to a bridging F of the same Zr atom; Al goes to a bridging F that isn't bonded to that Zr atom. 4 of the lowest paths were then tried in DFT. The record gives one that runs downhill from the gas if there is one, and otherwise the lowest, preferring those without side reactions. Each saddle has a negative curvature in DFT, and was followed down on both sides. A lower path, or another reaction altogether, may exist. Any barrier between the gas and the path's start wasn't searched for in DFT. Where a path's products lie above its saddle, it was ranked mostly by their energy in the potential. The potential also searched for deeper bound states, from about 30 starts in which the ligand had already passed. DFT relaxed the adsorbed complex from a given start, which came from a separate calculation of this gas's adsorption anywhere on this face.", "zero_point_terms": "They are harmonic, from the vibrations of 16 atoms at and around the reacting bonds, with all the others held. None is given for a value whose free molecule isn't wholly among those atoms.", "warnings": "The optimiser's points go through the program's interface for dynamics, which can warn of a trajectory's energy whenever the search jumps to an unrelated structure. A real change of electronic state at a given structure shows against its single point, and is then listed as a doubt."}, "known_errors": ["This sort missed our check against the temperatures at which chlorosilanes begin to exchange Cl for F on fluoride powders, which tests only an order. Over 14 cases, the path's highest point over the free reagent in r²SCAN+rVV10 put 16 of 22 like pairs (73%) in the measured order, where the mark was 75% and chance gives 50%. No other reagent or sort of surface was tested. Si(CH₃)₄, which doesn't react, lay above SiCl₄ on 5 of the 5 fluorides that have both values, where the mark was 5 of 6. No single step's measured barrier was found.", "A search with twice the effort and another seed led DFT to a highest saddle or a product over 0.1 eV lower in 8 of 28 repeated cases (by up to 1.19 eV), and to another sort of outcome in 3. On bare oxides alone, it found a lower one in 4 of 7. A finer k-mesh changed 14 cases' energies by 0.003 eV on average (0.4% of their mean size), and by at most 0.01.", "Molecules and crystals passed our check of the changes between like cases, against measured or tabulated enthalpies, which include the vibrations that these energies lack. r²SCAN+rVV10's mean errors, with their shares of the enthalpies' mean size, were 0.17 eV (5%) for 19 sublimations of halides, 0.10 eV (9%) for 13 gaseous dimers and adducts, 0.31 eV (33%) for 9 gas reactions that each exchange two to four F for Cl (half of it from InF₃ alone) and 0.33 eV (35%) for 4 reactions that form gaseous acetylacetonates. In the first two groups its values mostly lie above the enthalpies. On r²SCAN+rVV10's structures the four shares were 4, 8, 50 and 52% in HSE06-D3(BJ); 11, 10, 39 and 46% in rev-vdW-DF2; 43, 42, 41 and 53% in RPBE; 4, 5, 35 and 24% in ωB97M-V.", "Energies are electronic ones, extrapolated to no smearing, with no zero-point, thermal or entropy terms and no spin–orbit coupling. They hold for this slab and coverage, and the slab's size wasn't varied for this case."], "doubts": ["Some of these results are doubtful; see the notes after them."], "reacting_bonds": {"site_and_mechanism": "Al goes to a terminal F of the same Zr atom", "bonds_to_form": ["C148–Zr112", "Al133–F131"], "bonds_to_break": ["Al133–C148"], "bonds_free_to_break_or_stay": ["F131–Zr112"]}, "outcome": "One saddle was found on the path. This path's largest rise is from the path's end to the products apart. Off this path, a larger rise is the leaving molecule's desorption (with any later settling of the surface), after the exchange, from the most strongly bound state that a separate search found.", "values": [{"quantity": "barrier", "definition": "The energy of the saddle less that of the adsorbed complex. The path itself starts 0.25 eV above the latter, and no barrier between those two was calculated. Each method takes its own largest such value, among the sound states that it calculated, so in RPBE it's from the path's start to the saddle.", "eV": {"r²SCAN+rVV10": 0.64, "HSE06-D3(BJ)": 0.61, "rev-vdW-DF2": 0.51, "RPBE": 0.69}, "agreement": "The slab's 3 methods with dispersion span 0.13 eV, or 20% of r²SCAN+rVV10's value.", "zero_point_term_to_add_eV": {"r²SCAN+rVV10": -0.01}}, {"quantity": "saddle's energy from the gas", "definition": "The energy of the saddle less that of the reactants apart. It's negative where the saddle lies below the gas's level.", "eV": {"r²SCAN+rVV10": -0.57, "HSE06-D3(BJ)": -0.67, "rev-vdW-DF2": -0.35, "RPBE": 1.0}, "agreement": "The slab's 3 methods with dispersion agree on the sign, and span 0.32 eV, or 56% of r²SCAN+rVV10's value. RPBE, without dispersion, has the opposite sign to r²SCAN+rVV10."}, {"quantity": "reverse barrier", "definition": "The energy of the saddle less that of the path's end.", "eV": {"r²SCAN+rVV10": 0.88, "HSE06-D3(BJ)": 0.92, "rev-vdW-DF2": 0.86, "RPBE": 1.05}, "agreement": "The slab's 3 methods with dispersion span 0.06 eV, or 7% of r²SCAN+rVV10's value.", "zero_point_term_to_add_eV": {"r²SCAN+rVV10": -0.02}}, {"quantity": "largest rise", "definition": "Each method's own largest rise from one state to a later one, between the reactants and the products, among the path's states that it calculated. In r²SCAN+rVV10 it's from the path's end to the products apart.", "eV": {"r²SCAN+rVV10": 1.52, "HSE06-D3(BJ)": 1.6, "rev-vdW-DF2": 1.3, "RPBE": 1.0}, "agreement": "The slab's 3 methods with dispersion span 0.30 eV, or 20% of r²SCAN+rVV10's value."}, {"quantity": "adsorption energy", "definition": "The energy of the adsorbed complex less that of the reactants apart. It's negative where the gas binds. That state is a chemically bound adduct, with Al133–F126 formed.", "eV": {"r²SCAN+rVV10": -1.2, "HSE06-D3(BJ)": -1.28, "rev-vdW-DF2": -0.86, "RPBE": 0.79}, "agreement": "The slab's 3 methods with dispersion agree on the sign, and span 0.42 eV, or 35% of r²SCAN+rVV10's value. RPBE, without dispersion, has the opposite sign to r²SCAN+rVV10."}, {"quantity": "reaction energy", "definition": "The energy of the products apart less that of the reactants apart. It's negative where the step releases energy. The surface after was relaxed from this path's end, and may not be in its lowest form.", "eV": {"r²SCAN+rVV10": 0.07, "HSE06-D3(BJ)": 0.01, "rev-vdW-DF2": 0.09, "RPBE": 0.38}, "agreement": "The slab's 3 methods with dispersion agree on the sign, and span 0.08 eV. RPBE, without dispersion, has the same sign as r²SCAN+rVV10."}, {"quantity": "reaction energy before anything leaves", "definition": "The energy of the path's end less that of the reactants apart.", "eV": {"r²SCAN+rVV10": -1.44, "HSE06-D3(BJ)": -1.59, "rev-vdW-DF2": -1.2, "RPBE": -0.05}, "agreement": "The slab's 3 methods with dispersion agree on the sign, and span 0.39 eV, or 27% of r²SCAN+rVV10's value. RPBE, without dispersion, has the same sign as r²SCAN+rVV10."}, {"quantity": "desorption energy of what leaves", "definition": "The energy of the products apart less that of the path's end. It includes the surface's relaxation afterwards, and no barrier to it was searched for.", "eV": {"r²SCAN+rVV10": 1.52, "HSE06-D3(BJ)": 1.6, "rev-vdW-DF2": 1.3, "RPBE": 0.43}, "agreement": "The slab's 3 methods with dispersion agree on the sign, and span 0.30 eV, or 20% of r²SCAN+rVV10's value. RPBE, without dispersion, has the same sign as r²SCAN+rVV10."}, {"quantity": "energy of the deepest bound state that a separate search found", "definition": "From the reactants apart. The potential proposed it, and DFT relaxed it. The way into it wasn't calculated. In it the exchange is done, and the molecule that is to leave is still adsorbed. It has the bonds Zr104–F131 2.13, Zr112–C148 2.22, F129–Al133 1.86, F131–Al133 1.79, Al133–C134 1.95 and Al133–C141 1.94 Å.", "eV": {"r²SCAN+rVV10": -1.93, "HSE06-D3(BJ)": -2.11, "rev-vdW-DF2": -1.57, "RPBE": 0.0}, "agreement": "The slab's 3 methods with dispersion agree on the sign, and span 0.54 eV, or 28% of r²SCAN+rVV10's value."}, {"quantity": "rise from that state", "definition": "The energy of the leaving gas and the surface after the step, less that state's. It is the leaving molecule's desorption (with any later settling of the surface), after the exchange, from the most strongly bound state that a separate search found. It matters only if the molecule reaches that state. The other values count from the path's own states.", "eV": {"r²SCAN+rVV10": 2.01, "HSE06-D3(BJ)": 2.12, "rev-vdW-DF2": 1.66, "RPBE": 0.38}, "agreement": "The slab's 3 methods with dispersion span 0.46 eV, or 23% of r²SCAN+rVV10's value."}], "notes": ["The bond Al133–F131 is already made at the path's start, so the reagent is chemically bound there, and any barrier to that bond's forming is unknown.", "No rate is given, since the barrier or the vibrations that were calculated don't support one."], "states": {"about": "All of these are r²SCAN+rVV10's, unless a key names another method. An atom's number is its place in the cell, and a bonded neighbour is any atom within about 1.3 times the sum of the covalent radii, which at a saddle can be a mere contact. Energies count from the surface before the step, with any arriving gas far away. An imaginary wavenumber is from DFT's curvature along a direction that the optimiser's model gave, so its size is a lower limit. Stiff vibrations are the harmonic ones above 1300 cm⁻¹, of the atoms around the reacting bonds alone. A slab's gap and edges are those of the whole thin slab at its k-points, surface states and underside included, so they aren't the material's own. Where a molecule has no bound empty level, its LUMO is a state of its box. The dipole is the whole cell's, and is positive where its positive end is on top.", "in_order": [{"state": "the surface before the step", "is": "a minimum", "lengths_Å": {"F131–Zr112": 1.89}, "bonded_neighbours_Å": {"Zr112": "F131 1.89, F102 2.20, F118 2.23, F121 2.33, F117 2.41, O109 2.03, O88 2.17, O86 2.19", "F131": "Zr112 1.89"}, "bader_charges_e": {"Zr112": 2.78, "F131": -0.65}, "gap_eV": {"r²SCAN+rVV10": 4.72, "HSE06-D3(BJ)": 5.87}, "band_edges_from_the_vacuum_eV": {"r²SCAN+rVV10": {"highest_filled": -9.63, "lowest_empty": -4.91}, "HSE06-D3(BJ)": {"highest_filled": -10.51, "lowest_empty": -4.64}}, "dipole_e_Å": 0.02}, {"state": "the arriving gas", "is": "a molecule of AlC₆H₁₅", "lengths_Å": {"Al133–C148": 1.96}, "bonded_neighbours_Å": {"Al133": "C148 1.96, C134 1.96, C141 1.96", "C148": "H151 1.10, H150 1.10, C149 1.53, Al133 1.96"}, "bader_charges_e": {"Al133": 2.32, "C148": -0.7}, "homo_lumo_gap_eV": {"r²SCAN+rVV10": 5.06, "HSE06-D3(BJ)": 5.73}}, {"state": "the adsorbed complex", "is": "a minimum off the path, the lowest that was found with the gas whole, which may lie at another site", "energy_eV": -1.2, "lengths_Å": {"Al133–C148": 1.95, "Al133–F126": 1.84, "C141–Zr112": 2.35}, "bonded_neighbours_Å": {"Zr112": "F131 2.13, F121 2.21, F102 2.25, F118 2.33, F117 2.70, O109 2.15, O86 2.15, O88 2.20, C141 2.35", "F126": "Al133 1.84, Zr105 2.12", "Al133": "F126 1.84, C148 1.95, C134 1.96, C141 2.30", "C141": "H144 1.09, H143 1.10, C142 1.52, Al133 2.30, Zr112 2.35", "C148": "H151 1.09, H150 1.10, C149 1.54, Al133 1.95"}, "bader_charges_e": {"Zr112": 2.67, "F126": -0.84, "Al133": 2.39, "C141": -0.58, "C148": -0.7, "sum over the atoms from the gas": 0.4}, "gap_eV": {"r²SCAN+rVV10": 1.86, "HSE06-D3(BJ)": 2.77}, "dipole_e_Å": 0.49, "other_bonds_since_the_reactants": "Zr103–F128, Zr103–F131, Zr112–C141 and F126–Al133 formed, and Zr108–F126 parted"}, {"state": "the path's start", "is": "a minimum", "energy_eV": -0.95, "lengths_Å": {"C148–Zr112": 3.74, "Al133–F131": 1.98, "Al133–C148": 1.99, "F131–Zr112": 1.98}, "bonded_neighbours_Å": {"Zr112": "F131 1.98, F102 2.20, F118 2.21, F121 2.29, F117 2.42, O109 2.02, O88 2.13, O86 2.14", "F131": "Al133 1.98, Zr112 1.98", "Al133": "C141 1.97, C134 1.98, C148 1.99, F131 1.98", "C148": "H151 1.10, H150 1.10, C149 1.54, Al133 1.99"}, "bader_charges_e": {"Zr112": 2.8, "F131": -0.78, "Al133": 2.39, "C148": -0.65, "sum over the atoms from the gas": 0.08}, "gap_eV": {"r²SCAN+rVV10": 0.52, "HSE06-D3(BJ)": 1.34}, "dipole_e_Å": -0.25}, {"state": "the saddle", "is": "a saddle", "energy_eV": -0.57, "lengths_Å": {"C148–Zr112": 2.38, "Al133–F131": 1.76, "Al133–C148": 2.48, "F131–Zr112": 2.14}, "angles_deg": {"Al133–C148–Zr112": 89, "F131–Zr112–C148": 70, "C148–Al133–F131": 74, "Zr112–F131–Al133": 120}, "imaginary_wavenumber_per_cm": 77, "bonded_neighbours_Å": {"Zr112": "O109 2.06, O86 2.37, O88 2.38, F131 2.14, F118 2.16, F121 2.24, F102 2.32, F117 2.40, C148 2.38", "F131": "Al133 1.76, Zr112 2.14", "Al133": "F131 1.76, C141 1.94, C134 1.95, C148 2.48", "C148": "H151 1.09, H150 1.10, C149 1.54, Zr112 2.38, Al133 2.48"}, "bader_charges_e": {"Zr112": 2.64, "F131": -0.84, "Al133": 2.41, "C148": -0.43}, "gap_eV": {"r²SCAN+rVV10": 2.27, "HSE06-D3(BJ)": 3.17}, "dipole_e_Å": 0.66, "other_bonds_since_the_reactants": "Zr107–F125 parted"}, {"state": "the path's end", "is": "a minimum", "energy_eV": -1.44, "lengths_Å": {"C148–Zr112": 2.27, "Al133–F131": 1.8, "Al133–C148": 4.12, "F131–Zr112": 2.1}, "bonded_neighbours_Å": {"Zr112": "O109 2.09, O88 2.56, O86 2.57, F131 2.10, F118 2.15, F121 2.20, F117 2.41, F102 2.45, C148 2.27", "F131": "Al133 1.80, Zr112 2.10", "Al133": "F131 1.80, F126 1.85, C141 1.94, C134 1.95", "C148": "H150 1.09, H151 1.10, C149 1.52, Zr112 2.27"}, "bader_charges_e": {"Zr112": 2.59, "F131": -0.84, "Al133": 2.44, "C148": -0.32}, "gap_eV": {"r²SCAN+rVV10": 1.64, "HSE06-D3(BJ)": 2.53}, "dipole_e_Å": 0.24, "other_bonds_since_the_reactants": "F126–Al133 formed, and Zr107–F125 and Zr108–F126 parted"}, {"state": "the surface after the step", "is": "a minimum", "lengths_Å": {"C148–Zr112": 2.21}, "bonded_neighbours_Å": {"Zr112": "O109 2.04, O88 2.20, O86 2.25, F102 2.20, F118 2.25, F121 2.31, F117 2.35, C148 2.21", "C148": "H150 1.09, H151 1.11, C149 1.52, Zr112 2.21"}, "bader_charges_e": {"Zr112": 2.59, "C148": -0.41}, "gap_eV": {"r²SCAN+rVV10": 2.15, "HSE06-D3(BJ)": 3.04}, "band_edges_from_the_vacuum_eV": {"r²SCAN+rVV10": {"highest_filled": -6.77, "lowest_empty": -4.62}, "HSE06-D3(BJ)": {"highest_filled": -7.39, "lowest_empty": -4.34}}, "dipole_e_Å": 0.24}, {"state": "the leaving gas", "is": "a molecule of AlC₄H₁₀F", "lengths_Å": {"Al133–F131": 1.66}, "stiff_vibrations_per_cm": [1430, 1433, 2991, 2996, 3014, 3028], "bonded_neighbours_Å": {"F131": "Al133 1.66", "Al133": "F131 1.66, C134 1.95, C141 1.95"}, "bader_charges_e": {"F131": -0.89, "Al133": 2.39}, "homo_lumo_gap_eV": {"r²SCAN+rVV10": 5.49, "HSE06-D3(BJ)": 6.04}}]}, "structures": {"about": "Positions in Å of the reacting groups and the atoms that hold them, with the vacuum along +z. The minima and saddles are r²SCAN+rVV10's. The slab is periodic in its plane, so two bonded atoms may be printed a cell apart.", "the path's start": "Zr112 -1.42 3.37 15.04; F126 0.20 6.64 16.06; F131 -0.98 4.03 16.86; Al133 -1.22 3.33 18.69; C134 -2.64 4.61 19.21; C135 -2.25 6.08 19.02; H136 -2.93 4.44 20.26; H137 -3.56 4.39 18.64; H138 -1.96 6.30 17.99; H139 -1.40 6.35 19.65; H140 -3.07 6.77 19.27; C141 0.60 3.55 19.41; C142 1.62 2.50 18.97; H143 0.54 3.55 20.51; H144 0.97 4.55 19.16; H145 1.75 2.50 17.88; H146 1.30 1.48 19.24; H147 2.61 2.65 19.41; C148 -1.73 1.46 18.24; C149 -1.92 0.65 19.54; H150 -0.92 0.99 17.66; H151 -2.65 1.39 17.65; H152 -1.04 0.71 20.18; H153 -2.12 -0.41 19.36; H154 -2.77 1.04 20.12", "the saddle": "Zr112 -1.42 3.36 15.37; F126 0.26 6.79 16.03; F131 -0.67 4.62 16.93; Al133 -1.25 4.42 18.58; C134 -2.63 5.79 18.77; C135 -2.04 7.21 18.69; H136 -3.15 5.67 19.73; H137 -3.42 5.67 18.01; H138 -1.52 7.38 17.74; H139 -1.30 7.39 19.47; H140 -2.81 7.98 18.77; C141 0.12 3.99 19.89; C142 1.31 3.13 19.47; H143 -0.36 3.56 20.78; H144 0.48 4.98 20.23; H145 1.79 3.53 18.57; H146 1.02 2.10 19.25; H147 2.08 3.08 20.25; C148 -1.59 2.24 17.46; C149 -2.75 2.33 18.48; H150 -0.61 2.38 17.96; H151 -1.52 1.19 17.19; H152 -3.04 3.34 18.81; H153 -2.53 1.76 19.38; H154 -3.67 1.96 18.04", "the path's end": "Zr112 -1.44 3.35 15.57; F126 -0.35 7.04 16.54; F131 -0.80 4.61 17.13; Al133 -0.56 6.10 18.12; C134 -2.28 6.73 18.77; C135 -2.26 8.25 19.02; H136 -2.55 6.21 19.69; H137 -3.08 6.49 18.06; H138 -1.97 8.81 18.13; H139 -1.54 8.52 19.80; H140 -3.23 8.63 19.33; C141 1.12 5.95 19.09; C142 1.39 4.50 19.55; H143 1.09 6.61 19.96; H144 1.96 6.30 18.48; H145 1.50 3.83 18.70; H146 0.59 4.11 20.18; H147 2.31 4.43 20.14; C148 -1.64 2.16 17.49; C149 -2.66 2.66 18.51; H150 -0.63 2.25 17.91; H151 -1.80 1.10 17.29; H152 -2.61 3.74 18.66; H153 -2.48 2.19 19.48; H154 -3.68 2.41 18.22", "the deeper bound state": "O86 -0.17 2.70 13.41; O88 -3.05 3.82 13.64; F102 -0.04 5.10 14.60; Zr104 4.55 3.36 14.77; O109 -2.23 1.64 14.80; Zr112 -1.42 3.47 15.14; F117 -2.40 5.56 15.43; F118 0.39 2.36 15.79; F121 -3.55 3.48 15.95; F129 1.71 4.81 16.43; F131 3.89 3.66 16.77; Al133 2.64 4.23 17.93; C134 1.88 2.64 18.76; C135 1.19 2.94 20.10; H136 2.73 1.96 18.94; H137 1.21 2.08 18.11; H138 0.33 3.60 19.98; H139 1.86 3.44 20.80; H140 0.83 2.03 20.59; C141 3.16 5.81 18.93; C142 1.97 6.73 19.24; H143 3.95 6.38 18.43; H144 3.61 5.47 19.87; H145 1.18 6.20 19.78; H146 1.51 7.12 18.32; H147 2.26 7.59 19.85; C148 -1.29 3.70 17.34; C149 -1.65 2.39 18.04; H150 -1.97 4.50 17.65; H151 -0.27 4.00 17.60; H152 -2.69 2.11 17.86; H153 -1.54 2.48 19.13; H154 -1.01 1.56 17.73"}, "notes_on_the_results": {"doubts": ["The highest saddle lies 0.8 eV above the top of the potential's best path. Either the potential is that far off here, or DFT has lost a lower route.", "In the adsorbed complex, from which the barrier counts, F131 has swung 2.7 Å aside to bridge to Zr103, and a C₂H₅ already bridges to the reacting atom, with its Al–C bond 17% longer than in the gas. The barrier includes undoing both. No path straight on from that complex was calculated, so the exchange may be easier. "]}, "run_times": ["search for a molecule's low forms with the learned potential OrbMol-v2, 2 runs (16 to 22 atoms): 86 to 101 s each on 8 vCPUs (AMD EPYC).", "search for the step's paths with the learned potential PET-MAD and D3(BJ) (154 atoms): 17,798 s on 16 vCPUs (AMD EPYC).", "r²SCAN+rVV10 relaxation, with the learned potential PET-MAD choosing the steps, 16 runs (132 to 154 atoms): 41 to 392 s each on 16 vCPUs (AMD EPYC, AMD EPYC 9755, Intel Xeon).", "r²SCAN+rVV10 single point, with a search for lower electronic states, 19 runs (132 to 154 atoms): 85 to 466 s each on 16 vCPUs (AMD EPYC, AMD EPYC 9755, Intel Xeon, Intel Xeon 6975P-C, Intel Xeon Platinum 8259CL, Intel Xeon Platinum 8488C).", "r²SCAN+rVV10 relaxation of a molecule in the DFT code, with the learned potential PET-MAD choosing the steps, 3 runs (16 to 22 atoms): 40 to 105 s each on 8 vCPUs (AMD EPYC, Intel Xeon).", "r²SCAN+rVV10 single point of a molecule in the DFT code, with a search for lower electronic states, 5 runs (16 to 22 atoms): 48 to 114 s each on 8 vCPUs (AMD EPYC, AMD EPYC 9755, Intel Xeon).", "r²SCAN+rVV10 search for saddles and their ends in the DFT code, with the learned potential PET-MAD choosing the steps (154 atoms): 1,956 s on 16 vCPUs (Intel Xeon).", "rev-vdW-DF2 single point of a molecule in the DFT code, with a search for lower electronic states, 4 runs (16 to 22 atoms): 55 to 99 s each on 8 vCPUs (AMD EPYC, Intel Xeon).", "RPBE single point of a molecule in the DFT code, with a search for lower electronic states, 4 runs (16 to 22 atoms): 22 to 29 s each on 8 vCPUs (AMD EPYC, Intel Xeon).", "HSE06-D3(BJ) single point of a molecule in the DFT code, with a search for lower electronic states (22 atoms): 39 s on 16 vCPUs (AMD EPYC).", "HSE06-D3(BJ) single point of a molecule in the DFT code, with a search for lower electronic states (16 atoms): 125 s on 8 vCPUs (Intel Xeon).", "rev-vdW-DF2 single point, with a search for lower electronic states, 5 runs (132 to 154 atoms): 43 to 161 s each on 16 vCPUs (AMD EPYC, AMD EPYC 9755, Intel Xeon).", "RPBE single point, with a search for lower electronic states, 5 runs (132 to 154 atoms): 34 to 157 s each on 16 vCPUs (AMD EPYC, AMD EPYC 9755, Intel Xeon).", "HSE06-D3(BJ) single point, with a search for lower electronic states, 2 runs (132 atoms): 19 to 21 s each on one H200.", "rev-vdW-DF2 single points on 4 structures in the DFT code, with a search for lower electronic states (154 atoms): 423 s on 16 vCPUs (Intel Xeon 6975P-C).", "RPBE single points on 4 structures in the DFT code, with a search for lower electronic states (154 atoms): 299 s on 16 vCPUs (Intel Xeon).", "HSE06-D3(BJ) single points on 4 structures in the DFT code, with a search for lower electronic states (154 atoms): 91 s on one H100.", "r²SCAN+rVV10 force constants by finite differences in the DFT code, 6 runs (132 to 154 atoms): 98 to 4,074 s each on 16 vCPUs (AMD EPYC, AMD EPYC 9755, Intel Xeon).", "r²SCAN+rVV10 force constants by finite differences in the DFT code, 2 runs (16 to 22 atoms): 828 to 2,441 s each on 8 vCPUs (Intel Xeon).", "search for bound states with the learned potential PET-MAD and D3(BJ) (154 atoms): 530 s on 16 vCPUs (AMD EPYC).", "HSE06-D3(BJ) single point, with a search for lower electronic states, 2 runs (154 atoms): 22 to 25 s each on one H100.", "ωB97M-V single point, with a search for lower electronic states, 2 runs (138 to 154 atoms): 61 to 74 s each on one H100.", "ωB97M-V single point, with a search for lower electronic states (132 atoms): 46 s on one H200.", "search for low forms with the learned potential PET-MAD and D3(BJ) (138 atoms): 1,389 s on 16 vCPUs (Intel Xeon).", "HSE06-D3(BJ) single point, with a search for lower electronic states (138 atoms): 713 s on 16 vCPUs (AMD EPYC).", "a run of the DFT code that needed more memory (138 atoms): 997 s on 16 vCPUs (Intel Xeon 6975P-C).", "r²SCAN+rVV10 relaxation of a molecule in the DFT code, with the learned potential OrbMol-v2 choosing the steps, 2 runs (16 to 22 atoms): 45 to 56 s each on 16 vCPUs (AMD EPYC).", "HSE06-D3(BJ) single point of a molecule in the DFT code, with a search for lower electronic states, 2 runs (16 to 22 atoms): 11 to 19 s each on one H200.", "ωB97M-V single point of a molecule in the DFT code, with a search for lower electronic states, 2 runs (16 to 22 atoms): 24 to 29 s each on one H200."]}